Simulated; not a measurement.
{"formula": "MgV2O6", "space_group": "C2/m", "property": "dielectric response", "method": {"name": "r²SCAN perturbation theory, at 0 K", "program": "dft", "known_error": "In our tests against measurements, in r²SCAN, electronic permittivities under 5, in transition metals' compounds, were typically 10% off (4 crystals), and static ones under 20 were 4% off (85, mostly measured at room temperature)."}, "notes": ["The indices and the reflectance, at normal incidence, hold well below the gap and above the vibrations, and the polarisability is by Clausius and Mossotti's relation. A single permittivity is a mean over directions, and the single index and the reflectance follow from the mean electronic permittivity. The principal indices are listed lowest first, and the birefringence is their spread.", "Tensors have x along a and y in the plane of a and b, and a Born tensor is that of the atom at its site's listed position, with a row for each direction of the field. An element's sites are numbered in the structure's order.", "The listed frequencies are harmonic, at Γ and transverse, with each degenerate set given once. Stability away from Γ wasn't calculated.", "The remaining notes are on the crystal's structure and ground state.", "A crystal with this formula and space group has been made, but this one began from another, predicted structure, and needn't have the same arrangement of atoms.", "In our tests on thirteen oxides of pentavalent V, the gap in r²SCAN was from 13% narrower than the measured one to 30% wider, and more often wider."], "caution": "Some of these results are doubtful; see the notes after them.", "structure": {"cell": {"a": 9.733, "b": 3.46, "c": 6.996, "beta": 98.61}, "sites": [["Mg", "2a", 0, 0, 0], ["V", "4i", 0.2523, 0, 0.6903], ["O", "4i", 0.1035, 0, 0.7694], ["O", "4i", 0.2217, 0, 0.392], ["O", "4i", 0.3791, 0, 0.8815]], "relaxed_in": "r²SCAN", "starting_structure": "a calculated one from the Alexandria database"}, "values": {"static_permittivity": 11.3, "electronic_permittivity": 3.89, "ionic_permittivity": 7.45, "refractive_index": 1.97, "principal_refractive_indices": [1.822, 1.954, 2.129], "birefringence": 0.307, "reflectance_below_the_gap": 0.107, "electronic_polarisability_Å3_per_formula_unit": 13.6, "static_permittivity_tensor": [[8.48, 0, 3.03], [0, 15.5, 0], [3.03, 0, 10.1]], "electronic_permittivity_tensor": [[3.35, 0, 0.12], [0, 4.53, 0], [0.12, 0, 3.79]], "born_charges_e": [{"site": "Mg", "mean": 2.78, "tensor": [[3.14, 0, -0.39], [0, 2.18, 0], [0.56, 0, 3.03]]}, {"site": "V", "mean": 4.22, "tensor": [[3.14, 0, 0.45], [0, 5.88, 0], [0.22, 0, 3.66]]}, {"site": "O1", "mean": -1.41, "tensor": [[-2.41, 0, 0.8], [0, -0.76, 0], [0.74, 0, -1.05]]}, {"site": "O2", "mean": -2.35, "tensor": [[-0.43, 0, 0.03], [0, -4.82, 0], [0.19, 0, -1.81]]}, {"site": "O3", "mean": -1.86, "tensor": [[-1.87, 0, -1.09], [0, -1.39, 0], [-1.42, 0, -2.3]]}], "infrared_active_frequencies_cm-1": [168, 189, 219, 272, 296, 320, 395, 425, 562, 581, 836, 981], "permittivity_that_each_adds": [0.12, 0.3, 2.33, 0.58, 1.33, 0.15, 0.1, 0.24, 1.61, 0.17, 0.32, 0.18], "other_optical_frequencies_cm-1": [109, 172, 177, 252, 263, 295, 333, 441, 544, 776, 875, 1013], "highest_polar_longitudinal_frequency_cm-1": 1068}, "measured": ["Measured: highest zone-centre phonon 925 cm⁻¹ (powder, Raman).", "Measured: highest zone-centre phonon 922 cm⁻¹ (monoclinic brannerite-type, powder, 300 K, Raman)."], "ground_state": {"method": "r²SCAN", "program": "dft", "energy_above_hull_meV_per_atom": 19, "magnetic_order": "none"}, "notes_on_the_results": {"notes": ["The k-mesh may be coarse for the vibrations. It wasn't refined further, since a small error in their forces would change the static permittivity by under 4%.", "Of the 7.45 that the ions add to the mean permittivity, 2.33 comes from the vibration at 219 cm⁻¹ (kinetic energy 74% Mg and 25% O), 1.61 from that at 562 cm⁻¹ (83% O and 17% V) and 1.33 from that at 296 cm⁻¹ (85% O). The lowest vibration that adds 0.1 or more is at 168 cm⁻¹ (79% Mg and 14% V), and adds 0.12. The polar vibrations' mean frequency, weighted by what each adds and taken over inverse squares, is 281 cm⁻¹.", "The lowest optical vibration's kinetic energy is 68% O and 32% V, and the highest one's 80% O and 20% V.", "The structure's symmetry forbids piezoelectricity.", "The remaining notes are on the crystal's structure and ground state.", "The crystal lies 19 meV per atom above another structure of this formula, one built by analogy with a form of NiV₂O₆, in space group C2/c.", "Another structure of this formula, a measured one (COD 1522587) in space group C2/m too but 13% smaller in volume, lies 6 meV per atom below the crystal."]}, "run_times": {"this_property": ["r²SCAN DFPT Γ-point phonons, permittivity and Born charges with their ground state (9 atoms, 80 k-points, further k-points of its own for the field's response): 15 s on 16 vCPUs (AMD EPYC)."]}}